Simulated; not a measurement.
{"formula": "CoSi2", "space_group": "Fm-3m", "property": "sound speeds, the Debye temperature, and rough estimates of the thermal conductivity", "method": {"name": "Christoffel's equation for sound, starting from the crystal as relaxed in RPBE", "program": "dft", "run_in": "RPBE", "by_quantity": ["Debye temperature, longitudinal speed of sound, transverse speed of sound: RPBE, from the elastic constants"], "in_general": "The elastic constants, from strained cells in the ground state's own method, give the speeds and the Debye temperature. Cahill's model gives the conductivity of a glass, and Slack's formula a rough one for the crystal, with no scattering calculated and the anharmonicity guessed from Poisson's ratio. In our test on 51 measured crystals, with r²SCAN's elastic constants, Slack's was typically off by a factor of 2.6, either way. The ground state's own program gives the stresses. Our own scripts fit the elastic constants to them, and apply the published formulas."}, "values": {"longitudinal_sound_speed_of_a_polycrystal_in_km/s": 7.29, "shear_sound_speed_of_a_polycrystal_in_km/s": 3.66, "Debye_mean_of_the_sound_speeds_in_km/s": 4.07, "highest_sound_speed_in_any_direction_in_km/s": 7.68, "lowest_sound_speed_in_any_direction_in_km/s": 2.96, "acoustic_impedance_of_a_polycrystal_in_MRayl": 35.6, "Debye_temperature_from_the_elastic_constants_in_K": 515, "least_lattice_thermal_conductivity_at_300_K_by_Cahill's_model_in_W/(m_K)": 1.18, "lattice_thermal_conductivity_at_300_K_by_Slack's_formula_in_W/(m_K)": null}, "structure": {"cell": {"a": 5.39}, "sites": [["Co", "4a", 0, 0, 0], ["Si", "8c", 0.25, 0.25, 0.25]], "relaxed_in": "RPBE", "starting_structure": "a measured one from the Crystallography Open Database"}, "notes_on_the_results": {"notes": ["Sound, from the elastic constants by the DFT code's RPBE: in a polycrystal 7.29 km/s lengthwise and 3.66 in shear, from a bulk modulus of 173 GPa, a shear modulus of 65.3 GPa and a density of 4.88 g/cm³. Its acoustic impedance is 35.6 MRayl.", "The three waves' speeds in km/s are 6.86, 4.22 and 4.22 along a. Over all directions they range from 2.96 to 7.68.", "Debye temperature: 515 K, from a mean speed of 4.07 km/s, which is over the single crystal's directions and weights the slowest waves most.", "Cahill's model gives 1.18 W/(m K) at 300 K for the conductivity that its lattice would have as a glass, which is roughly the least that it could have.", "In RPBE it is a metal, whose electrons carry and scatter heat, so Slack's estimate is left out."]}, "run_times": {"this_calculation": ["RPBE relaxation in a fixed cell for the elastic constants, 2 runs (3 atoms, 19×19×19 k-mesh, 4 steps): 8 to 17 s each on 16 vCPUs."]}}